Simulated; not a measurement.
{"formula": "TlAg3TiSe4", "space_group": "P-43m", "property": "effective masses", "method": {"name": "r²SCAN+rVV10 without spin–orbit coupling or phonons, as the bare bands' conductivity masses, averaged over each edge's carriers at 300 K", "program": "The DFT code and BoltzTraP2 26.3.1", "known_error": "In our tests against HSE06 with spin–orbit coupling, r²SCAN's mean masses were 8% off for the electrons of 12 semiconductors and 13% off for the holes of nine, which were mostly too light."}, "notes": ["The distance to the next band is the least at one k-point, among the states within 0.1 eV of the edge.", "Spin–orbit coupling on its heavy atoms can change the masses markedly.", "The remaining notes are on the crystal's structure and ground state.", "r²SCAN+rVV10 puts Cu's and Ag's filled d levels too high, so such a compound's gap is typically 0.6 to 1.1 eV too narrow, and can close."], "values": {"electron_mass_mₑ": 1.3, "electron_density_of_states_mass_mₑ": 2.7, "effective_density_of_conduction_states_at_300_K_per_cm3": 1.1e+20, "conduction_bottom_at": "X", "distance_to_the_next_conduction_band_eV": 0.35, "hole_mass_mₑ": 0.76, "hole_density_of_states_mass_mₑ": 2.2, "effective_density_of_valence_states_at_300_K_per_cm3": 7.9e+19, "valence_top_at": "R", "distance_to_the_next_valence_band_eV": 0.0}, "structure": {"cell": {"a": 6.325}, "sites": [["Tl", "1a", 0, 0, 0], ["Ag", "3c", 0, 0.5, 0.5], ["Ti", "1b", 0.5, 0.5, 0.5], ["Se", "4e", 0.2787, 0.2787, 0.2787]], "relaxed_in": "r²SCAN+rVV10", "starting_structure": "a calculated one, made by putting other elements into a structure from the Materials Project or the Crystallography Open Database and relaxing it with the learned potential PET-OMat"}, "ground_state": {"method": "r²SCAN+rVV10", "program": "dft", "energy_above_hull_meV_per_atom": 48, "magnetic_order": "none"}, "notes_on_the_results": {"notes": ["Three bands meet at the valence top, to within 5 meV."]}, "run_times": {"this_property": ["r²SCAN+rVV10 single point with band energies, 2 runs (9 atoms, 54 k-points): 14 s (bands at 19 k-points) and 43 s (bands at 57 k-points) on 4 vCPUs (Intel Xeon).", "r²SCAN+rVV10 single point with band energies, 4 runs (9 atoms, 54 k-points): from 17 s (bands at 106 k-points) to 31 s (bands at 320 k-points) on 16 vCPUs (Intel Xeon), summing to 99 s.", "BoltzTraP2, band interpolation and Boltzmann transport (9 atoms, 5 bands, 360 irreducible k-points): 8 s on 4 vCPUs (Intel Xeon).", "Together these used 31 vCPU-minutes."]}}